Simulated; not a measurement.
{"formula": "Tl2BiP2S7", "space_group": "C2/c", "property": "band gap", "method": {"name": "HSE06, without phonons or spin–orbit coupling, but for the values that name the coupling", "program": "dft", "known_error": "In our tests on 56 compounds of Tl, Pb or Bi, HSE06 without spin–orbit coupling missed the measured gap by 0.5 eV on average, and was usually too wide."}, "notes": ["HSE06's band edges were sought on its k-mesh, at points where the ground state's bands lie at or near their edges, and where its own levels pointed to a narrower gap. So a place that symmetry doesn't fix is usually taken from those bands, and is only rough.", "The change that spin–orbit coupling makes to the gap is from HSE06 made self-consistent with it.", "HSE06's band edges weren't searched for again with the coupling, so its gap with that may really be narrower.", "In our tests on 16 gaps under 4 eV, HSE06 with the coupling was 0.2 eV narrower than measured on average, and it can be 1 eV narrower in an ionic crystal.", "Coordinates of k are in the reciprocal axes of the conventional cell."], "caution": "The crystal's structure or ground state is in some doubt; see the notes after the results.", "values": {"band_gap_eV": 2.78, "gap_type": "indirect", "valence_top_at": "near k = (0, 0.33, 0)", "conduction_bottom_at": "near k = (0.31, 0, −0.38)", "least_direct_gap_eV": 2.89, "least_direct_gap_at": "Γ", "band_gap_with_spin_orbit_eV": 2.21, "least_direct_gap_with_spin_orbit_eV": 2.35}, "structure": {"cell": {"a": 23.042, "b": 6.69, "c": 18.422, "beta": 121.01}, "sites": [["Tl", "8f", 0.0095, 0.0288, 0.3831], ["Tl", "8f", 0.1799, 0.4966, 0.5258], ["Bi", "8f", 0.1616, 0.4525, 0.7452], ["P", "8f", 0.049, 0.4773, 0.811], ["P", "8f", 0.163, 0.0065, 0.1351], ["S", "8f", 0.0256, 0.48, 0.9006], ["S", "8f", 0.098, 0.2237, 0.8095], ["S", "8f", 0.0986, 0.2301, 0.5842], ["S", "8f", 0.1013, 0.2804, 0.308], ["S", "8f", 0.1051, 0.257, 0.1005], ["S", "8f", 0.218, 0.032, 0.765], ["S", "8f", 0.2288, 0.0124, 0.0911]], "relaxed_in": "r²SCAN+rVV10", "starting_structure": "a measured one from the Crystallography Open Database"}, "ground_state": {"method": "r²SCAN+rVV10", "program": "dft", "energy_above_hull_meV_per_atom": 0, "band_gap_eV": 2.29, "band_gap_with_spin_orbit_eV": 1.77, "magnetic_order": "none"}, "notes_on_the_results": {"notes": ["The remaining notes are on the crystal's structure and ground state.", "The ground state's band edges weren't searched for again with spin–orbit coupling, so its gap with that may be too wide."]}, "run_times": {"this_property": ["HSE06 single point with band energies (48 atoms, 5 k-points, bands at 10 k-points): 97 s on 32 vCPUs (AMD EPYC).", "HSE06 single point with band energies (48 atoms, 5 k-points, bands at 3 k-points): 51 s on 32 vCPUs (AMD EPYC).", "HSE06+SOC single point with band energies (48 atoms, 5 k-points, bands at 3 k-points): 4.8 min on 32 vCPUs (AMD EPYC).", "Together these used 3.9 vCPU-hours."]}}